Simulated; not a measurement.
{"formula": "MgS", "space_group": "Fm-3m", "property": "band gap", "method": {"name": "HSE06, without phonons or spin–orbit coupling, but for the values that name the coupling", "program": "dft", "known_error": "In our tests on 150 semiconductors to which it gave 1 to 4 eV, HSE06 missed the measured gap by 0.3 eV on average, and was up to about 1 eV too narrow in ionic ones."}, "caution": "The crystal's structure or ground state is in some doubt; see the notes after the results.", "values": {"band_gap_eV": 3.8, "gap_type": "indirect", "valence_top_at": "Γ", "conduction_bottom_at": "X", "least_direct_gap_eV": 4.83, "least_direct_gap_at": "Γ", "band_gap_with_spin_orbit_eV": 3.77}, "structure": {"cell": {"a": 5.204}, "sites": [["Mg", "4a", 0, 0, 0], ["S", "4b", 0.5, 0.5, 0.5]], "relaxed_in": "r²SCAN", "starting_structure": "a measured one from the Crystallography Open Database"}, "ground_state": {"method": "r²SCAN", "program": "dft", "energy_above_hull_meV_per_atom": 0, "band_gap_eV": 3.46, "magnetic_order": "none"}, "notes_on_the_results": {"notes": ["The gap with spin–orbit coupling is HSE06's, less the 0.03 eV that the coupling takes from the gap in r²SCAN on this structure.", "The remaining notes are on the crystal's structure and ground state.", "Learned potentials relaxed some other structures of this formula and put them higher, and DFT didn't calculate them, so one may still be lower."]}, "run_times": {"this_property": ["HSE06 single point with band energies (2 atoms, 5×5×5 k-mesh, bands at 3 k-points): 8 s on 16 vCPUs (Intel Xeon).", "r²SCAN+SOC single point with band energies (2 atoms, 6×6×6 k-mesh, with a search for the band edges): 7 s on 4 vCPUs (Intel Xeon).", "Together these used 2.6 vCPU-minutes.", "Of these, the runs added for a study of the band edges with spin–orbit coupling used 28 vCPU-seconds."]}}